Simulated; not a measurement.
{"formula": "Cs2SBr6", "space_group": "Fm-3m", "property": "relaxed structure and formation energy", "method": {"name": "r²SCAN+rVV10", "program": "dft"}, "notes": ["The hull is built from a list of measured and predicted phases of these elements, in the same method. Most of those were relaxed by a learned potential and then loosely by DFT, which in a few left the potential's cell as it was.", "The formation energy is relative to bcc Cs, orthorhombic S₈ and solid Br₂.", "Our list of phases has no other structure of this formula, so none was compared.", "The gap of a halide in r²SCAN+rVV10 is typically 25 to 35% too narrow, by our tests."], "values": {"formation_energy_eV_per_atom": -0.989, "energy_above_hull_meV_per_atom": 0, "cohesive_energy_eV_per_atom": 2.49, "band_gap_eV": 1.63, "gap_is_direct": false, "least_direct_gap_eV": 1.94, "density_g_per_cm3": 4.36, "volume_Å3_per_atom": 32.87, "magnetic_order": "none", "dimensions_of_bonding": 3, "is_polar": false, "nearest_neighbours_Å": {"S–Br": 2.51, "Cs–Br": 3.74}, "neighbours": {"Cs": "12 Br at 3.74 Å [CsBr₁₂ cuboctahedron]", "S": "6 Br at 2.51 Å", "Br": "1 S at 2.51 Å and 4 Cs at 3.74 Å"}, "lowest_mixture_of_other_formulas": [{"formula": "CsBr3", "space_group": "Pnma", "share_of_atoms": 0.889, "formation_energy_eV_per_atom": -1.102, "structure_is_from": "the Materials Project"}, {"formula": "S", "share_of_atoms": 0.111}], "energy_above_that_mixture_meV_per_atom": -9}, "structure": {"cell": {"a": 10.577}, "sites": [["Cs", "8c", 0.25, 0.25, 0.25], ["S", "4a", 0, 0, 0], ["Br", "24e", 0.2375, 0, 0]], "relaxed_in": "r²SCAN+rVV10", "before_relaxation": {"source": "a calculated one from the Open Quantum Materials Database", "space_group": "I4/m", "cell": {"a": 7.746, "c": 11.135}, "sites": [["Cs", "4d", 0, 0.5, 0.25], ["S", "2a", 0, 0, 0], ["Br", "4e", 0, 0, 0.2276], ["Br", "8h", 0.219, 0.2423, 0]]}}, "notes_on_the_results": {"notes": ["DFT reaches this structure both by itself and after a learned potential has taken the relaxation's first steps. No distortion of lower symmetry was looked for, except any that an order of spins or orbitals brings, so the crystal may be unstable against one.", "The crystal's relaxation began in space group I4/m with 9 atoms in the primitive cell, and ended within 0.03 Å of the higher symmetry of space group Fm-3m.", "The relaxed crystal is itself among the listed phases, one built by analogy with a form of Cs₂TeBr₆.", "No moments survive from a start with parallel spins.", "The band gap is indirect, from Γ to L. The least direct gap lies at L."], "on_the_method": {"known_error": "On compounds with a large volume per atom in our tests, it missed measured formation enthalpies by 0.06 eV per atom and volumes by 1.7% on average. Its competing phases and elements may have used any of our builds. Put on one zero, their energies agreed within 0.13 meV per atom in nine of ten, but about one magnetic run in fifty ended in another state."}}, "run_times": {"relaxation_and_ground_state": ["The learned potential PET-MAD, first guess at the structure, which DFT may not use (9 atoms): 14 s on 4 vCPUs (AMD EPYC).", "r²SCAN+rVV10 single point, 2 runs (9 atoms, 3×3×3 k-mesh, spin-polarised): 10 to 12 s each on 4 vCPUs (Intel Xeon).", "r²SCAN+rVV10 relaxation, 2 runs (9 atoms): 12 s (16 k-points, 4 steps) and 16 s (3×3×3 k-mesh, 6 steps) on 4 vCPUs (Intel Xeon).", "r²SCAN+rVV10 relaxation (9 atoms, 5×5×5 k-mesh, 2 steps): 7 s on 16 vCPUs (Intel Xeon).", "r²SCAN+rVV10 single point with band energies, 2 runs (9 atoms, 3×3×3 k-mesh): 14 s (bands at 35 k-points) and 15 s (bands at 45 k-points) on 4 vCPUs (Intel Xeon).", "Together these used 8.1 vCPU-minutes."]}}